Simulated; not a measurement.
{"formula": "Nd2CuO4", "space_group": "I4/mmm", "property": "relaxed structure and ground state", "method": {"name": "rev-vdW-DF2", "program": "VASP 6.6.1", "in_general": "The crystal is relaxed with density functional theory in VASP, a plane-wave PAW code, using rev-vdW-DF2, a nonlocal van der Waals functional, with spin. DFT starts from a learned potential's guess (PET-MAD or PET-OMat) where that lies near the starting structure, and from the starting structure too where the guess goes far. A few collinear magnetic orders are tried wherever a moment survives, and the relaxation keeps the starting symmetry unless such an order lowers it. All this is at 0 K, for perfectly ordered crystals, without zero-point energy, spin–orbit coupling or a Hubbard U. VASP gives the energies, forces and stresses, and our own optimiser moves the atoms and the cell, with the stress corrected for the finite cutoff.", "caveats": ["Holding 4f in the core can leave false steps in formation energy against La and Lu, which keep it in the valence. We haven't measured them in rev-vdW-DF2. A frozen 4f shell overstates the lanthanides' contraction. In our r²SCAN tests against measured cells, insulators' volumes were typically 2% too large with Pr or Nd and 1 to 2% too small with Dy to Tm, against 0.5% too large with Y, La or Lu.", "The ground state's runs didn't search the filling of the open d or f shell, so a state of lower energy, perhaps with a gap, may have been missed.", "Our PAW files hold the 4f electrons of Nd in the core, as those of a trivalent ion, so its 4f moments and levels are left out unless a method treats that shell by name."]}, "notes": ["Nd is calculated as trivalent, with its 4f electrons held in the core, so their moment and levels are left out.", "Holding 4f in the core can leave false steps in formation energy against La and Lu, which keep it in the valence. We haven't measured them in rev-vdW-DF2. A frozen 4f shell overstates the lanthanides' contraction. In our r²SCAN tests against measured cells, insulators' volumes were typically 2% too large with Pr or Nd and 1 to 2% too small with Dy to Tm, against 0.5% too large with Y, La or Lu."], "structure": {"cell": {"a": 3.955, "c": 12.237}, "sites": [["Nd", "4e", 0, 0, 0.3509], ["Cu", "2a", 0, 0, 0], ["O", "4c", 0, 0.5, 0], ["O", "4d", 0, 0.5, 0.25]], "relaxed_in": "rev-vdW-DF2", "starting_structure": "a measured one from the Crystallography Open Database", "before_relaxation": {"space_group": "I4/mmm", "cell": {"a": 3.949, "c": 12.187}, "sites": [["Nd", "4e", 0, 0, 0.3511], ["Cu", "2a", 0, 0, 0], ["O", "4c", 0, 0.5, 0], ["O", "4d", 0, 0.5, 0.25]]}}, "values": {"volume_Å3_per_atom": 13.67, "density_g_per_cm3": 7.22, "formation_energy_eV_per_atom": -2.739, "band_gap_eV": 0.0, "magnetic_order_without_4f_moments": "ferromagnetic", "net_spin_moment_without_4f_moments_μB_per_formula_unit": 0.09, "largest_atomic_spin_moment_without_4f_moments_μB": 0.05}, "measured": ["Measured at 293 K: a = 3.949 Å and c = 12.187 Å (Makarova et al., Acta Crystallographica B, 1996; COD 2101454). The relaxed volume is 0.7% larger. In the measured cell, the relaxed fractional coordinates put every atom within 0.01 Å of its measured place."], "notes_on_the_results": {"notes": ["Relaxed Nd₂CuO₄: space group I4/mmm, 7 atoms in the primitive cell, 13.67 Å³ per atom, 7.22 g/cm³", "Neighbours: Nd has 8 O (4 at 2.33 and 4 at 2.69 Å) [NdO₈ cube]. Cu has 4 O at 1.98 Å [CuO₄ square]. O1 has 2 Cu at 1.98 Å (180° apart) and 4 Nd at 2.69 Å. O2 has 4 Nd at 2.33 Å. The shortest Nd–Cu distance is 3.34 Å, Nd–Nd 3.65 Å and Cu–Cu 3.96 Å.", "Formation energy: −2.739 eV per atom, from double hcp Nd (space group P6_3/mmc), fcc Cu (space group Fm-3m) and O₂ molecules.", "Magnetism: undecided, since the lowest states are too close to rank with confidence. The results here are for one of them, which is ferromagnetic, with a net moment of 0.09 μB per formula unit (μ₀M = 0.011 T). The pairs that O bridges at over 140° are Cu–O–Cu at 3.96 Å (180°). The moments within atomic spheres, whose radii are about 0.4 of each atom's shortest bond and so grow with it, are Cu 0.05 μB. Nd's 4f moment is left out, since its 4f electrons are held in the core.", "This is the lowest state found from five collinear starts. On the structure relaxed from parallel spins, rougher runs with fewer k-points give the states these energies in meV per Cu, by the share of Cu–Cu pairs that are opposed: all at 3.96 Å (0.2 μB on Cu), −8.1; parallel (0.2 μB on Cu), −6.5; no moments, 0. With the full k-points, and relaxed only where that promised a gain, the best other state lies within 0.1 meV per Cu of it.", "Band gap (rev-vdW-DF2): none, so it is a metal. The density of states at the Fermi level, averaged over about 0.1 eV, is 0.11 per eV per atom. Its spin polarisation is 5%, in favour of the minority spin."]}, "run_times": {"this_calculation": ["VASP, rev-vdW-DF2 single point, 14 runs: from 20 s (7 atoms, 147 k-points, light settings) to 4.4 min (14 atoms, 256 k-points, spin-polarised) on 16 vCPUs, summing to 20 min.", "The learned potential PET-OMat, finite-difference Hessian to precondition DFT's relaxation (7 atoms): 8 s on 4 vCPUs (Intel Xeon).", "VASP, rev-vdW-DF2 relaxation (7 atoms, 243 k-points, 3 steps): 80 s on 16 vCPUs (Intel Xeon).", "VASP, rev-vdW-DF2 single point with band energies (7 atoms, 512 k-points, bands at 127 k-points, spin-polarised): 3.1 min on 16 vCPUs (Intel Xeon).", "Together these used 6.6 vCPU-hours."]}}